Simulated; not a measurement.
{"formula": "Na2TiSe3", "space_group": "P2_1/m", "property": "effective masses", "method": {"name": "r²SCAN without spin–orbit coupling or phonons, as the bare bands' conductivity masses, averaged over each edge's carriers at 300 K", "program": "The DFT code and BoltzTraP2 26.3.1"}, "notes": ["A carrier's mass is the harmonic mean over directions.", "The distance to the next band is the least at one k-point, among the states within 0.1 eV of the edge.", "Coordinates of k are in the reciprocal axes of the conventional cell."], "caution": "Some of these results are doubtful; see the notes after them.", "values": {"electron_mass_mₑ": 2.1, "electron_masses_by_direction_mₑ": {"along b": 0.74, "at 2° from [10−1]": 22, "at 20° from [101]": 39}, "electron_density_of_states_mass_mₑ": 4.7, "effective_density_of_conduction_states_at_300_K_per_cm3": 2.6e+20, "conduction_bottom_at": "near k = (0.2, 0, 0.17)", "distance_to_the_next_conduction_band_eV": 0.05, "hole_mass_mₑ": 0.87, "hole_masses_by_direction_mₑ": {"along b": 0.49, "at 9° from [101]": 1.3, "at 8° from [10−1]": 1.6}, "hole_density_of_states_mass_mₑ": 1.4, "effective_density_of_valence_states_at_300_K_per_cm3": 4.3e+19, "valence_top_at": "near k = (0, 0.13, 0)", "distance_to_the_next_valence_band_eV": 0.17}, "structure": {"cell": {"a": 7.224, "b": 3.772, "c": 9.912, "beta": 93.3}, "sites": [["Na", "2e", 0.0809, 0.25, 0.1517], ["Na", "2e", 0.7478, 0.25, 0.5127], ["Ti", "2e", 0.3919, 0.25, 0.8211], ["Se", "2e", 0.1107, 0.25, 0.6834], ["Se", "2e", 0.4386, 0.25, 0.3008], ["Se", "2e", 0.7027, 0.25, 0.0123]], "relaxed_in": "r²SCAN", "starting_structure": "a calculated one from the Open Quantum Materials Database"}, "ground_state": {"method": "r²SCAN", "program": "dft", "energy_above_hull_meV_per_atom": 0, "magnetic_order": "none"}, "notes_on_the_results": {"notes": ["The gap of these bands, 0.79 eV, is well under HSE06's with spin–orbit coupling, 1.33, so their edges may be other states than the real ones, or have other shapes.", "The remaining notes are on the crystal's structure and ground state.", "At its size, the gap in r²SCAN is typically 20 to 40% too narrow, by our tests, and can be under half the real one."], "on_the_method": {"known_error": "These bands' gap is far from HSE06's, which our tests don't cover, and a light band's mass can then be off by a factor of two or more."}}, "run_times": {"this_property": ["r²SCAN single point with band energies, 6 runs (12 atoms, 96 k-points): from 12 s (bands at 59 k-points) to 27 s (bands at 320 k-points) on 16 vCPUs (Intel Xeon), summing to 1.8 min.", "r²SCAN single point with band energies (12 atoms, 96 k-points, bands at 1 k-point): 13 s on 4 vCPUs (Intel Xeon).", "BoltzTraP2, band interpolation and Boltzmann transport (12 atoms, 6 bands, 700 irreducible k-points): 30 s on 4 vCPUs (AMD EPYC).", "Together these used 32 vCPU-minutes."]}}